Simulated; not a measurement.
{"formula": "BaSiO3", "space_group": "R-3m", "property": "point defect", "of": {"defect": "Si vacancy", "site": ["Si", "6c", 0, 0, 0.3806]}, "method": {"name": "r²SCAN supercell at one k-point, searched from several starting structures in PBEsol, corrected for its size, and set against HSE06's band edges", "program": "VASP 6.6.1, with our DFT code for the band edges and the permittivity, and pydefect 0.10.1 for the correction"}, "notes": ["The remaining notes are on the crystal's structure and ground state.", "A real form can lie above another if it is made at high pressure or temperature. DFT can also misrank two forms, as r²SCAN puts rutile above anatase, and hcp Co above bcc.", "The gap in r²SCAN is typically 20 to 30% too narrow, by our tests."], "caution": "Some of these results are doubtful; see the notes after them.", "values": {"host_band_gap_eV": 5.31, "stable_charges": [2, 0, -2, -3, -4], "transition_levels": [{"charges": "+2/0", "above_valence_band_eV": 0.22, "below_conduction_band_eV": 5.09}, {"charges": "0/-2", "above_valence_band_eV": 0.61, "below_conduction_band_eV": 4.7}, {"charges": "-2/-3", "above_valence_band_eV": 1.4, "below_conduction_band_eV": 3.91}, {"charges": "-3/-4", "above_valence_band_eV": 1.67, "below_conduction_band_eV": 3.64}], "formation_energy_with_fermi_level_at_valence_band_top_eV": {"+2": 3.28, "+1": 3.71, "0": 3.72, "-1": 4.91, "-2": 4.95, "-3": 6.35, "-4": 8.02}, "formation_energy_with_fermi_level_in_mid_gap_eV": -2.6, "growth_for_these_energies": {"favours_the_defect": "most", "chemical_potentials_from_elements_at_0_K_eV": {"Si": -7.19}, "in_equilibrium_with": ["the phases into which the crystal would decompose, in its place", "O₂ gas at 1000 K and 1 bar", "solid Ba₂SiO₄ from the Materials Project", "solid Ba₂Si₃O₈ from the Materials Project"]}, "opposite_growth": {"chemical_potentials_from_elements_at_0_K_eV": {"Si": 0.0}, "in_equilibrium_with": ["the phases into which the crystal would decompose, in its place", "elemental Si"], "adds_to_formation_energy_eV": 7.19}, "unpaired_electrons": {"+2": 0, "0": 0, "-2": 2, "-3": 1, "-4": 0}, "capture_of_a_carrier": {"charge_before": -3, "captures": "electron", "zero_phonon_line_eV": 3.64, "relaxation_energy_eV": 0.96, "mean_phonon_energy_meV": 61, "huang_rhys_factor": 15.7, "classical_barrier_to_nonradiative_capture_eV": 1.88, "emission_peak_if_radiative_eV": 2.68, "emission_width_at_300_K_eV": 0.63}}, "structure": {"cell": {"a": 5.552, "c": 19.967}, "sites": [["Ba", "3a", 0, 0, 0], ["Ba", "6c", 0, 0, 0.2135], ["Si", "3b", 0, 0, 0.5], ["Si", "6c", 0, 0, 0.3806], ["O", "9e", 0.5, 0, 0], ["O", "18h", 0.1413, 0.8587, 0.5583]], "relaxed_in": "r²SCAN", "starting_structure": "a calculated one from the Materials Project"}, "ground_state": {"method": "r²SCAN", "program": "our DFT code", "energy_above_hull_meV_per_atom": 256, "magnetic_order": "none"}, "notes_on_the_results": {"notes": ["Charges from +2 to −4 were calculated, in a supercell of 90 atoms whose images lie 10.8 Å apart. There, at one mean-value k-point, away from Γ, VASP relaxed 49 defect structures with PBEsol, and then, with r²SCAN, the best at each charge that the defect held. A relaxation stops, often at its first step in the second functional, once it is predicted to gain under 4 meV more in the first or 8 meV in the second, and that gain is counted. One that runs out of steps may have up to 50 meV left. The size correction (after Kumagai and Oba) uses a static permittivity of 17 to 27 by axis. Of two sites it is on the one that is lowest at a charge of −4, by 0.24 eV in PBEsol. Its other charges were started only there, and on another site its levels may differ.", "Aligned by the mean electrostatic potential, HSE06's valence-band top lies 0.88 eV below r²SCAN's, and its conduction-band bottom 0.17 eV above r²SCAN's, whose gap is 4.26 eV with the supercell's settings. Unless it is said below, a deep level stays put while those edges move, so its depth changes by that edge's shift.", "The level (+2/0) takes more than one electron at once (negative U), and there the charge +1 lies 0.21 eV higher. The level (0/−2) takes more than one electron at once (negative U), and there the charge −1 lies 0.58 eV higher.", "At a charge of −4, its 6 nearest O (at first 1.83 to 1.86 Å away) move about 0.3 Å outwards. At a charge of −3, with one unpaired electron and 72% of the atoms' spin on two O, its 6 nearest O (at first 1.83 to 1.86 Å away) move about 0.3 Å outwards. At a charge of −2, with two unpaired electrons and 80% of the atoms' spin on three O, its 6 nearest O (at first 1.83 to 1.86 Å away) move by 0.1 to 0.3 Å outwards. At a charge of 0, one O atom nearby moves 1.4 Å towards the site, and then has 2 O at 1.46 Å. At a charge of +2, one O atom nearby moves 1.9 Å, and then has 1 O at 1.43 Å and 1 Si at 1.73 Å, while one other O atom moves 1.3 Å towards the site, and 4 atoms have between them formed 3 O–O bonds of 1.40 to 1.48 Å.", "These energies put the crystal 236 meV per atom above its competing phases of other formulas, so it is taken as level with them, which narrows the chemical potentials' range or fixes them.", "At a charge of −3 the defect can capture an electron from the conduction-band bottom, which frees 3.64 eV. The atoms then move, by 1.9 amu^½ Å in mass-weighted distance, and give 0.96 eV to phonons, so the emission peaks at 2.68 eV. Of that relaxation, 0.39 eV is the correction for the cell's size, mostly for the ions' polarisation beyond it. The motion and its forces are only those within the cell. By the forces that set off that motion, the phonons' mean energy is 61 meV, and so the Huang–Rhys factor is 16. That makes the band 0.57 eV wide at half its height in the cold, and 0.63 eV at 300 K. The two states' parabolas cross 1.9 eV up, which is the classical barrier to capture without light. Any error in HSE06's gap passes into these energies. Stiff modes rule the phonons' mean energy, so the Huang–Rhys factor is a lower bound. The electron is taken from its band's edge, though by this method it first traps itself in this crystal, by 1.12 eV, which would lower the zero-phonon line by as much. In our tests in GaN, this method's emission peaks were 0.15 to 0.9 eV too low.", "At a charge of −2 or above, the vacancy's holes can bond the anions around it in many ways. So further starting structures brought those anions together, or moved one towards the empty site. The most promising new structures, if any, were also relaxed in r²SCAN, and count where it finds them clearly lower. A still lower one isn't ruled out. That near the valence-band top, and at so high a charge, (+2/0) may not lie in the gap at all, given the error of the correction for the cell's size.", "O₂ is taken as no richer than at 1000 K and 1 bar, and all else is at 0 K. With the Fermi level less than 3.31 eV below the conduction-band bottom its energy is below zero, so it would form until it had pushed the Fermi level back. No growth is in equilibrium with so unstable a crystal. Its own atoms' chemical potentials are on average 0.24 eV higher than those that are used, and one element's may be many times that, which would shift the formation energies, but not the levels.", "The size correction reaches 2.0 eV, so the energy at a charge of −4 is less sure. The level (+2/0) lies inside r²SCAN's own valence band, and would leave the gap if it moved with that edge to HSE06's. The level (0/−2) lies inside r²SCAN's own valence band, and would leave the gap if it moved with that edge to HSE06's. By this method, the last hole at a charge of +2 is bound hardly more deeply, if at all, than one that traps itself in the perfect crystal, which gains 0.56 eV with its self-interaction avoided. So it may belong or pass to the host, and that charge may not be stable. Each charge's spin was chosen at a k-point that splits degenerate levels, and in PBEsol unless another came close there, so a higher one may be the true one. Only the nearest neighbours are listed, so longer bonds may be left out. HSE06 often makes so wide a gap too narrow, by a few tenths of an eV or, in the widest, by over 2 eV, so levels may lie further from one edge or both than is given, and one just inside the true gap may be missed. The edges' error also passes into the formation energies of charged states, and of those with a shallow or localised carrier.", "The remaining notes are on the crystal's structure and ground state.", "The crystal lies 256 meV per atom above another structure of this formula, one from the Materials Project in space group C2/c."], "on_the_method": {"known_error": "This sort of defect wasn't checked systematically, but donors' levels deeper than 0.1 eV were 0.4 eV from measured ones on average, and anion vacancies' 0.6 eV; formation energies were 0.5 eV off for Schottky and Frenkel pairs, nearly all in halides, and a like calculation of neutral oxygen vacancies was 0.8 eV off."}}, "run_times": {"this_property": ["Our DFT code, r²SCAN single point (15 atoms, 4×4×4 k-mesh): 9 s on 4 vCPUs (AMD EPYC).", "Our DFT code, HSE06 single point with band energies (15 atoms, 36 k-points, bands at 1 k-point): 25 s on 16 vCPUs (AMD EPYC).", "Our DFT code, r²SCAN single point with band energies (15 atoms, 128 k-points, bands at 4 k-points): 8 s on 4 vCPUs (AMD EPYC).", "Our DFT code, r²SCAN DFPT Γ-point phonons, permittivity and Born charges with their ground state (15 atoms, 4×4×4 k-mesh, further k-points of its own for the field's response): 27 s on 16 vCPUs (AMD EPYC).", "pydefect, finite-size charge corrections, 45 runs: 2 to 4 s each on 4 vCPUs (AMD EPYC), summing to 2.1 min.", "Its runs, timed or not, include those on the perfect crystal, and any on an element, but not those behind its hull of competing phases."]}}